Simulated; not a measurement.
{"formula": "Ti2TaAuC", "space_group": "P4/mmm", "property": "magnetic ground state among collinear orders", "method": {"name": "r²SCAN", "program": "dft", "known_error": "On metals with no moment on V to Ni or in an f shell in our tests, it told rightly whether a magnet has a net moment or is an antiferromagnet in 4 of 7, gave moments to 7 of 18 that have no magnetic order, and made weak magnets' moments several times too large. Its competing phases and elements may have used any of our builds. Put on one zero, their energies agreed within 0.13 meV per atom in nine of ten, but about one magnetic run in fifty ended in another state."}, "notes": ["The moments are spins alone, and a site's is that within a sphere whose radius is about 0.4 of its atom's shortest bond.", "The values with spin–orbit coupling rest on a further run, with no atom moved and the spins started along c. All the others leave it out.", "The polarisation is averaged over about 0.1 eV."], "caution": "Some of these results are doubtful; see the notes after them.", "structure": {"cell": {"a": 4.165, "c": 4.268}, "sites": [["Ti", "2e", 0, 0.5, 0.5], ["Ta", "1a", 0, 0, 0], ["Au", "1c", 0.5, 0.5, 0], ["C", "1b", 0, 0, 0.5]], "relaxed_in": "r²SCAN", "starting_structure": "a calculated one from the Alexandria database"}, "values": {"magnetic_order": "ferromagnetic", "kind_of_order_is_decided_in_this_method": true, "net_moment_μB_per_formula_unit": 0.95, "magnetisation_T": 0.15, "site_moments_μB": {"Ti": 0.23, "Ta": 0.1, "Au": 0.04}, "spin_polarisation_at_fermi_level_percent": 61, "with_spin_orbit": {"sizes_of_spin_moments_μB": {"Ti": 0.24}, "net_spin_moment_μB_per_formula_unit": 0.98}, "without_it_on_the_same_k_points": {"sizes_of_spin_moments_μB": {"Ti": 0.24}, "net_spin_moment_μB_per_formula_unit": 0.99}, "list_of_orders": [{"order": "parallel spins", "energy_meV_per_magnetic_atom": 0}, {"order": "spins opposed in half of the Ti–Ti pairs at 2.95 Å and half at 4.27 Å", "energy_meV_per_magnetic_atom": 5.4}, {"order": "spins opposed in half of the Ti–Ti pairs at 2.95 Å and all at 4.27 Å", "energy_meV_per_magnetic_atom": 7.6}, {"order": "no moments", "energy_meV_per_magnetic_atom": 10.5}]}, "ground_state": {"method": "r²SCAN", "program": "dft", "energy_above_hull_meV_per_atom": 106}, "notes_on_the_results": {"notes": ["By their coarse meshes of k-points, the list's energies can be several meV off.", "DFT often gives a metal weak moments that the real one lacks, so this one's may not be real.", "This is the lowest state found from eight collinear starts. The list's distances and energies, per Ti, are from rougher runs with fewer k-points, on the structure relaxed from parallel spins. With the two compared states relaxed and with the full k-points, the best other state of short period (spins opposed in half of the pairs at 2.95 Å and all at 4.27 Å) lies 6.5 meV per Ti higher. An order that turns over less often, as with two layers up and two down, or unevenly, as with one spin in four, lies closer to parallel spins, at +5.0 meV per Ti with the full k-points, but isn't counted as the best other state."]}}